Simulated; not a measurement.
{"material": "amorphous SiO₂/largely crystalline HfO₂ with an oxide layer of 75% Ce and 25% Lu", "family": "dipole layers between amorphous silica and largely crystalline hafnia", "design": {"dopant": "Lu", "codopant": "Ce", "share": 75}, "added_cations_1e14_per_cm2": {"Ce": 5.44, "Lu": 1.81}, "method": "Learned potentials made this structure. NEP89 quenched the two films, and PET-MAD relaxed them, and then, with every mass set to 25 u, melted the middle of the stack at 5000 K, held it at 3200 K for 4.5 ps, cooled it to 1400 K in 9 ps and then to 100 K, and relaxed it. r²SCAN at 500 eV (PAW, Γ point, dipole correction) then relaxed it for up to 12 steps, towards 0.12 eV/Å. Atoms tagged 0 stayed where the potentials put them, and those tagged 2 moved as one body. The undoped stacks' and crystalline oxides' values were calculated beforehand in the DFT code, with the same PAW files. A threshold shift is the vacuum step of a blank, which is the same stack with a layer of HfO₂, less this stack's.", "check_against_measurements": "This method missed its check: for six elements, differences between mean shifts were 0.32 V off, where 0.25 was allowed and predicting no change gives 0.44. That supports a large change's direction, and not its size. The other quantities are unchecked. No measured shift was compared for Ce. No measured shift was compared for Lu.", "limits": "There is no silicon channel, gate metal or fixed charge, and the layer was put at the interface by hand. The potentials have no explicit long-range electrostatics. PET-MAD's energies favour large dipoles more than r²SCAN's do, so it probably exaggerates differences between layers. The slab's free faces can set its gap. The melt's height is fixed by an assumed volume for each oxide, which the added thickness mostly repeats.", "note": "This is one small glass. Its step scatters from glass to glass by 0.6 to 1.2 V, depending on the layer, so only the mean of many is a prediction. A state's shares are as the DFT code divides it among the atoms, and another division would give other shares.", "zero_of_the_shifts": "The blank only adds HfO₂ to HfO₂, which should shift nothing, yet its vacuum step lies 0.26 ± 0.05 V from that of the stack with no layer, for an unknown cause. So the zero of these shifts is unsure by about that much, and those from the blank were mostly more negative than the measured ones.", "threshold_shift_of_all_cells_V": {"mean": -0.427, "standard_error": 0.062, "cells": 127, "mean_from_the_stack_with_no_layer": -0.159}, "r2SCAN": {"vacuum_step_hafnia_less_silica_eV": -1.211, "slab_gap_eV": 1.215, "highest_filled_state_shares": {"Si": 0.04, "O": 0.93, "Hf": 0.0, "Ce": 0.03, "Lu": 0.0}, "lowest_empty_state_shares": {"Si": 0.0, "O": 0.03, "Hf": 0.0, "Ce": 0.97, "Lu": 0.0}, "threshold_shift_V": -0.329, "largest_force_left_eV_per_angstrom": 0.104, "dopants": {"Ce": {"effective_coordination_number": 4.61, "oxygen_bond_angstrom": 2.217, "share_of_its_oxygens_on_Si": 0.56, "share_of_its_oxygens_on_Hf": 0.44}, "Lu": {"effective_coordination_number": 4.92, "oxygen_bond_angstrom": 2.166, "share_of_its_oxygens_on_Si": 0.8, "share_of_its_oxygens_on_Hf": 0.0}}, "Si_O_Si_bridges": 38, "oxygens_on_one_Si": 20, "O_O_bonds": 0}, "structure_from_the_learned_potentials": {"cell_angstrom": [10.5, 10.5, 30.0], "elements": "Si O Si O O O O Si Si Si O Si Si O O O O O Si O O O Si Si O O Si O O Si Si O Si O O O O O Si O O Si O O O O O Si Si O O O O Si Si O O O O O O Si Si O O O O Si O Si O O O Hf Hf O Hf Hf O Hf Hf O O O O O O O O O Hf Hf Hf O O O O O O O Hf Hf Hf Hf O O O O Hf O O O Hf O O Hf O O O O O Hf O O O O O Hf O O O O Hf O Hf Hf Hf Hf O O O O O Hf Ce O O Lu O O Lu O O O O O Ce Ce Ce Ce Ce O O O O O O", "tags": "11111001000011011001110101010110000100111000010100101100000111001011101122211121121121111122211112121112121211111212221211212212111211111211122111111111111111111111111", "positions_angstrom": [[7.32, 6.683, 10.134], [2.841, 1.187, 12.733], [1.594, 4.331, 10.749], [6.219, 4.916, 14.119], [7.059, 0.393, 9.711], [4.228, 0.771, 6.189], [3.615, 0.023, 8.543], [10.357, 6.513, 10.309], [8.544, 1.323, 6.304], [1.654, 8.799, 6.809], [7.317, 7.693, 6.286], [6.32, 3.353, 6.341], [5.018, 8.23, 10.886], [0.149, 1.143, 12.566], [10.498, 6.438, 8.73], [4.382, 7.795, 12.28], [7.106, 3.214, 10.348], [3.289, 8.769, 6.64], [4.272, 9.977, 7.158], [8.862, 7.066, 10.594], [7.149, 1.291, 17.894], [2.515, 5.733, 13.823], [1.027, 1.058, 6.02], [5.825, 3.124, 9.375], [3.034, 5.487, 8.206], [4.897, 1.905, 9.951], [7.544, 6.204, 6.928], [0.774, 7.577, 11.031], [8.376, 9.32, 8.169], [6.818, 0.527, 13.393], [0.724, 8.477, 14.875], [3.107, 3.1, 7.315], [0.102, 6.146, 7.15], [7.594, 2.522, 5.756], [7.888, 10.376, 5.889], [10.326, 9.766, 14.382], [9.104, 5.886, 6.621], [1.35, 9.315, 8.35], [2.916, 2.772, 13.074], [9.57, 10.351, 10.257], [0.174, 5.076, 11.004], [2.081, 4.222, 7.85], [1.308, 1.248, 7.626], [0.946, 4.78, 6.843], [2.177, 1.953, 5.242], [1.804, 3.363, 12.0], [8.712, 1.345, 7.949], [5.73, 0.656, 10.572], [7.343, 9.203, 6.889], [6.665, 4.953, 6.348], [7.943, 9.869, 13.065], [1.139, 9.95, 5.762], [6.206, 1.174, 12.033], [3.884, 5.699, 9.555], [8.544, 0.18, 9.073], [5.803, 9.532, 7.281], [6.145, 2.661, 7.819], [0.892, 7.412, 6.5], [7.179, 6.339, 8.507], [4.357, 7.233, 9.717], [1.515, 3.674, 9.28], [1.56, 0.616, 11.878], [2.012, 0.276, 8.737], [4.918, 3.121, 5.504], [2.809, 5.445, 10.794], [10.025, 1.533, 5.66], [1.759, 0.812, 10.252], [5.492, 7.436, 17.058], [4.987, 4.526, 9.487], [3.613, 2.255, 6.015], [6.598, 8.077, 10.534], [1.493, 9.538, 12.172], [2.049, 9.663, 22.909], [9.055, 7.992, 24.04], [0.316, 5.555, 22.431], [0.314, 6.302, 20.432], [9.064, 2.652, 21.797], [9.63, 1.238, 14.432], [9.064, 4.566, 22.937], [3.75, 5.529, 18.501], [5.482, 8.122, 20.44], [7.305, 6.747, 24.167], [0.497, 5.413, 16.308], [7.327, 1.099, 21.643], [5.553, 1.599, 23.614], [2.112, 6.948, 18.508], [9.193, 6.966, 18.418], [2.334, 8.567, 14.652], [2.043, 1.732, 19.965], [2.085, 4.349, 18.463], [3.796, 0.264, 23.446], [7.297, 0.263, 23.458], [5.552, 8.0, 24.033], [3.706, 8.947, 20.796], [3.803, 3.648, 21.406], [9.388, 4.295, 18.463], [3.882, 1.109, 21.633], [3.807, 9.186, 24.75], [7.378, 8.899, 20.664], [9.055, 1.596, 23.63], [0.403, 0.445, 19.657], [3.704, 0.39, 19.693], [7.287, 0.383, 19.727], [3.816, 5.558, 22.43], [3.724, 6.238, 20.473], [2.054, 1.6, 23.612], [7.47, 6.196, 20.352], [2.044, 7.093, 22.233], [8.948, 2.329, 17.557], [4.017, 1.37, 17.928], [8.964, 9.733, 18.858], [9.146, 4.294, 13.343], [2.06, 2.675, 21.814], [5.566, 4.572, 22.927], [8.994, 1.777, 19.743], [0.294, 0.262, 23.457], [5.546, 7.092, 22.227], [3.805, 6.745, 24.17], [5.651, 2.006, 19.89], [0.301, 9.182, 24.758], [4.348, 6.355, 16.595], [7.591, 5.402, 18.402], [7.295, 9.184, 24.758], [4.383, 3.408, 12.979], [2.064, 4.57, 22.928], [0.306, 6.741, 24.176], [7.33, 3.652, 21.416], [7.32, 5.556, 22.429], [0.306, 3.637, 21.401], [4.173, 3.709, 16.776], [5.608, 0.158, 14.334], [5.554, 9.664, 22.898], [5.616, 2.736, 17.973], [2.061, 9.81, 19.119], [0.477, 5.618, 18.306], [9.079, 7.827, 20.278], [5.557, 2.698, 21.839], [2.051, 7.995, 24.038], [2.428, 0.73, 15.842], [2.324, 3.206, 14.546], [0.209, 1.083, 21.622], [9.058, 7.088, 22.232], [9.049, 9.659, 22.912], [2.006, 7.929, 20.264], [9.744, 9.151, 12.045], [4.806, 9.835, 10.73], [7.034, 6.867, 16.989], [3.936, 9.896, 15.25], [0.227, 7.333, 13.787], [6.844, 5.618, 11.226], [2.33, 7.491, 12.602], [8.877, 0.485, 16.205], [10.114, 2.728, 15.663], [7.779, 1.792, 13.885], [0.311, 1.483, 17.917], [7.332, 3.696, 17.222], [7.074, 3.872, 12.466], [8.735, 8.954, 16.83], [4.261, 4.89, 14.74], [2.176, 2.349, 16.914], [0.33, 4.841, 14.334], [5.606, 4.631, 18.849], [5.519, 9.934, 19.386], [5.168, 7.305, 18.663], [0.155, 8.254, 16.384], [5.331, 8.879, 16.457], [0.235, 8.957, 20.582]]}, "structure_after_r2SCAN": {"cell_angstrom": [10.5, 10.5, 30.0], "elements": "Si O Si O O O O Si Si Si O Si Si O O O O O Si O O O Si Si O O Si O O Si Si O Si O O O O O Si O O Si O O O O O Si Si O O O O Si Si O O O O O O Si Si O O O O Si O Si O O O Hf Hf O Hf Hf O Hf Hf O O O O O O O O O Hf Hf Hf O O O O O O O Hf Hf Hf Hf O O O O Hf O O O Hf O O Hf O O O O O Hf O O O O O Hf O O O O Hf O Hf Hf Hf Hf O O O O O Hf Ce O O Lu O O Lu O O O O O Ce Ce Ce Ce Ce O O O O O O", "tags": "11111001000011011001110101010110000100111000010100101100000111001011101122211121121121111122211112121112121211111212221211212212111211111211122111111111111111111111111", "positions_angstrom": [[7.338, 6.694, 10.122], [2.952, 1.154, 12.644], [1.64, 4.331, 10.74], [6.298, 4.912, 14.058], [7.059, 0.395, 9.687], [4.228, 0.771, 6.189], [3.615, 0.023, 8.543], [10.372, 6.497, 10.3], [8.544, 1.323, 6.304], [1.654, 8.799, 6.809], [7.317, 7.693, 6.286], [6.32, 3.353, 6.341], [5.069, 8.257, 10.861], [0.248, 1.129, 12.521], [10.498, 6.438, 8.73], [4.478, 7.813, 12.276], [7.175, 3.243, 10.271], [3.289, 8.769, 6.64], [4.272, 9.977, 7.158], [8.884, 7.042, 10.612], [7.334, 1.204, 17.708], [2.553, 5.667, 13.67], [1.027, 1.058, 6.02], [5.853, 3.144, 9.362], [3.034, 5.487, 8.206], [4.928, 1.942, 9.976], [7.544, 6.204, 6.928], [0.803, 7.584, 10.967], [8.376, 9.32, 8.169], [6.915, 0.614, 13.391], [0.868, 8.421, 14.765], [3.107, 3.1, 7.315], [0.102, 6.146, 7.15], [7.594, 2.522, 5.756], [7.888, 10.376, 5.889], [10.466, 9.698, 14.269], [9.104, 5.886, 6.621], [1.35, 9.315, 8.35], [3.028, 2.736, 12.989], [9.57, 10.347, 10.262], [0.228, 5.082, 11.022], [2.081, 4.222, 7.85], [1.308, 1.248, 7.626], [0.946, 4.78, 6.843], [2.177, 1.953, 5.242], [1.87, 3.341, 11.969], [8.712, 1.345, 7.949], [5.755, 0.679, 10.566], [7.343, 9.203, 6.889], [6.665, 4.953, 6.348], [8.091, 9.984, 13.153], [1.139, 9.95, 5.762], [6.302, 1.185, 12.007], [3.914, 5.713, 9.532], [8.544, 0.18, 9.073], [5.803, 9.532, 7.281], [6.145, 2.661, 7.819], [0.892, 7.412, 6.5], [7.179, 6.339, 8.507], [4.372, 7.253, 9.716], [1.524, 3.675, 9.28], [1.645, 0.59, 11.836], [2.012, 0.276, 8.737], [4.918, 3.121, 5.504], [2.844, 5.458, 10.779], [10.025, 1.533, 5.66], [1.771, 0.842, 10.228], [5.671, 7.314, 16.852], [5.015, 4.546, 9.463], [3.613, 2.255, 6.015], [6.646, 8.11, 10.504], [1.585, 9.508, 12.092], [2.246, 9.532, 22.68], [9.252, 7.86, 23.811], [0.512, 5.424, 22.202], [0.492, 6.199, 20.204], [9.264, 2.535, 21.583], [9.699, 1.171, 14.322], [9.261, 4.434, 22.708], [3.922, 5.404, 18.294], [5.693, 8.01, 20.233], [7.502, 6.615, 23.938], [0.581, 5.378, 16.137], [7.502, 0.998, 21.427], [5.75, 1.468, 23.385], [2.297, 6.836, 18.299], [9.343, 6.87, 18.197], [2.468, 8.472, 14.52], [2.262, 1.629, 19.694], [2.232, 4.245, 18.24], [3.993, 0.133, 23.218], [7.494, 0.132, 23.229], [5.749, 7.869, 23.804], [3.913, 8.84, 20.579], [3.999, 3.53, 21.172], [9.556, 4.189, 18.306], [4.064, 0.993, 21.409], [4.004, 9.055, 24.521], [7.581, 8.805, 20.474], [9.252, 1.464, 23.401], [0.629, 0.336, 19.44], [3.929, 0.27, 19.47], [7.467, 0.28, 19.526], [4.012, 5.427, 22.201], [3.905, 6.121, 20.249], [2.251, 1.468, 23.383], [7.649, 6.102, 20.138], [2.241, 6.961, 22.004], [9.125, 2.253, 17.404], [4.239, 1.215, 17.657], [9.109, 9.604, 18.624], [9.201, 4.284, 13.21], [2.26, 2.546, 21.588], [5.762, 4.441, 22.698], [9.193, 1.648, 19.549], [0.491, 0.13, 23.228], [5.743, 6.96, 21.998], [4.002, 6.613, 23.941], [5.806, 1.877, 19.668], [0.498, 9.05, 24.529], [4.476, 6.286, 16.411], [7.761, 5.292, 18.202], [7.492, 9.053, 24.529], [4.482, 3.388, 12.838], [2.261, 4.438, 22.699], [0.502, 6.609, 23.947], [7.528, 3.535, 21.176], [7.517, 5.425, 22.2], [0.505, 3.519, 21.17], [4.326, 3.646, 16.649], [5.709, 0.288, 14.351], [5.751, 9.533, 22.669], [5.803, 2.638, 17.766], [2.279, 9.698, 18.891], [0.648, 5.519, 18.13], [9.266, 7.718, 20.07], [5.754, 2.577, 21.626], [2.248, 7.864, 23.809], [2.502, 0.616, 15.65], [2.48, 3.15, 14.476], [0.441, 0.973, 21.398], [9.255, 6.957, 22.003], [9.246, 9.528, 22.683], [2.214, 7.823, 20.05], [9.823, 9.115, 12.007], [4.833, 9.858, 10.73], [7.201, 6.73, 16.764], [4.07, 9.83, 15.139], [0.311, 7.297, 13.688], [6.822, 5.647, 11.202], [2.418, 7.435, 12.477], [9.008, 0.371, 16.067], [10.236, 2.66, 15.507], [7.858, 1.889, 13.863], [0.477, 1.365, 17.709], [7.51, 3.601, 17.018], [7.178, 3.873, 12.397], [8.87, 8.832, 16.652], [4.343, 4.846, 14.61], [2.362, 2.236, 16.779], [0.443, 4.773, 14.18], [5.793, 4.522, 18.66], [5.73, 9.805, 19.153], [5.361, 7.2, 18.454], [0.34, 8.229, 16.288], [5.557, 8.744, 16.208], [0.427, 8.852, 20.338]]}, "run_times": ["melt and quench of 2 cells with the learned potential PET-MAD, 64 runs (167 atoms): 2,022 to 11,481 s each on 4 vCPUs (AMD EPYC, Intel Xeon).", "r²SCAN relaxation, 128 runs (167 atoms): 419 to 11,751 s each on 16 vCPUs (AMD EPYC, Intel Xeon).", "HSE06 single point, 4 runs (167 atoms): 603 to 1,278 s each on 16 vCPUs (AMD EPYC, Intel Xeon)."]}